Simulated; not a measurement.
{"formula": "RbVO(SO4)2", "space_group": "P2_12_12_1", "property": "band gap under pressure", "method": {"name": "r²SCAN, from cells of slightly less and more volume with the shape and atoms relaxed, at 0 K", "program": "dft", "known_error": "In our tests of r²SCAN on nine mostly stiff crystals without moments, the gap's dE/d ln V was on average 1.0 eV from the measured one and its dE/dP 7 meV per GPa, though a soft crystal's error per GPa can be many times that."}, "notes": ["The remaining notes are on the crystal's structure and ground state.", "The gap in r²SCAN is typically 20 to 30% too narrow, by our tests."], "caution": "Some of these results are doubtful; see the notes after them.", "values": {"gap_slope_with_pressure_meV_per_GPa": -10.5, "gap_slope_with_log_volume_eV": 0.24, "least_direct_gap_slope_with_log_volume_eV": 0.24, "hydrostatic_bulk_modulus_GPa": 22.5}, "structure": {"cell": {"a": 4.952, "b": 8.907, "c": 16.89}, "sites": [["Rb", "4a", 0.225, 0.0868, 0.0618], ["V", "4a", 0.2458, 0.1677, 0.3091], ["S", "4a", 0.2428, 0.3795, 0.5743], ["S", "4a", 0.2479, 0.7715, 0.3006], ["O", "4a", 0.0197, 0.1943, 0.2149], ["O", "4a", 0.0256, 0.9189, 0.8874], ["O", "4a", 0.0435, 0.3313, 0.7626], ["O", "4a", 0.0535, 0.5842, 0.1404], ["O", "4a", 0.2101, 0.2308, 0.8852], ["O", "4a", 0.2149, 0.5123, 0.012], ["O", "4a", 0.2428, 0.3325, 0.3394], ["O", "4a", 0.244, 0.0833, 0.762], ["O", "4a", 0.2427, 0.7764, 0.0542]], "relaxed_in": "r²SCAN", "starting_structure": "a calculated one from the Materials Cloud three-dimensional crystals database, as copied in the data set Massive Atomic Diversity"}, "ground_state": {"method": "r²SCAN", "program": "dft", "energy_above_hull_meV_per_atom": 0, "band_gap_eV": 1.96, "magnetic_order": "none"}, "notes_on_the_results": {"notes": ["With 2% less and more volume (steps of 0.02 in ln V), and the shape and atoms relaxed, the pressure changes by +0.54 and −0.37 GPa, which is a bulk modulus of 22.5 GPa. Each 1% of volume changes a by −0.02%, b by 0.34% and c by 0.69%.", "The r²SCAN gap changes by −4 meV when squeezed and by +6 meV when stretched, so dE/d ln V is 0.24 eV and dE/dP is −10.5 meV per GPa.", "The gap stays direct, so the least direct gap has nearly the same slope.", "A slope of under 1 eV in the volume is within the method's error, so even its sign is unsure."]}, "run_times": {"this_property": ["r²SCAN relaxation in a fixed cell, 8 runs (52 atoms, 60 k-points): from 49 s (5 steps) to 3.3 min (8 steps) on 16 vCPUs, summing to 17 min.", "r²SCAN single point with band energies, 3 runs (52 atoms, 12 k-points, bands at 24 k-points): 17 to 51 s each on 16 vCPUs, summing to 86 s.", "Together these used 4.8 vCPU-hours."]}}